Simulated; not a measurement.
{"formula": "Cu2HgSiTe3S", "space_group": "Cm", "property": "relaxed structure and formation energy", "method": {"name": "r²SCAN+rVV10", "program": "dft", "known_error": "On compounds with a large volume per atom in our tests, it missed measured formation enthalpies by 0.06 eV per atom and volumes by 1.7% on average. Its competing phases and elements may have used one too. Put on one zero, their energies agreed within 0.13 meV per atom in nine of ten, but about one magnetic run in fifty ended in another state."}, "notes": ["A learned potential took the relaxation's first steps, and DFT finished it. No distortion of lower symmetry was looked for, except any that an order of spins or orbitals brings, so the crystal may be unstable against one.", "The values with spin–orbit coupling rest on a further run, with no atom moved. All the others leave it out.", "The hull is built from a list of measured and predicted phases of these elements, in the same method. Most of those were relaxed by a learned potential and then loosely by DFT, which in a few left the potential's cell as it was.", "In our tests the cohesive energies of 22 transition metals missed by 0.4 eV per atom on average, and a compound carries its elements' errors in proportion.", "A label such as Te1 counts that element's sites, in the structure's order.", "The formation energy is relative to fcc Cu, solid Hg, diamond Si, trigonal Te and orthorhombic S₈.", "Our list of phases has no other structure of this formula, so none was compared.", "r²SCAN+rVV10 puts Cu's and Ag's filled d levels too high, so such a compound's gap is typically 0.6 to 1.1 eV too narrow, and can close."], "caution": "Some of these results are doubtful; see the notes after them.", "structure": {"cell": {"a": 8.411, "b": 8.466, "c": 7.002, "beta": 125.91}, "sites": [["Cu", "4b", 0, 0.2233, 0], ["Hg", "2a", 0.5018, 0, 0.4775], ["Si", "2a", 0.0093, 0, 0.455], ["Te", "2a", 0.6353, 0, 0.1895], ["Te", "4b", 0.1296, 0.2261, 0.7465], ["S", "2a", 0.0992, 0, 0.2227]], "relaxed_in": "r²SCAN+rVV10", "before_relaxation": {"source": "a calculated one from the Open Quantum Materials Database", "space_group": "Cm", "cell": {"a": 8.526, "b": 8.565, "c": 7.09, "beta": 125.72}, "sites": [["Cu", "4b", 0, 0.2248, 0], ["Hg", "2a", 0.4881, 0, 0.4766], ["Si", "2a", 0.004, 0, 0.4557], ["Te", "2a", 0.6316, 0, 0.1936], ["Te", "4b", 0.1299, 0.2257, 0.7479], ["S", "2a", 0.0915, 0, 0.2205]]}}, "values": {"formation_energy_eV_per_atom": -0.197, "energy_above_hull_meV_per_atom": 45, "cohesive_energy_eV_per_atom": 3.25, "band_gap_eV": 0.22, "gap_is_direct": false, "least_direct_gap_eV": 0.36, "density_g_per_cm3": 6.34, "volume_Å3_per_atom": 25.24, "magnetic_order": "none", "formation_energy_with_spin_orbit_eV_per_atom": -0.195, "band_gap_with_spin_orbit_eV": 0.16, "least_direct_gap_with_spin_orbit_eV": 0.3, "dimensions_of_bonding": 3, "is_polar": true, "nearest_neighbours_Å": {"Si–S": 2.16, "Cu–S": 2.27, "Si–Te": 2.54, "Hg–S": 2.75}, "neighbours": {"Cu": "1 S at 2.27 Å and 3 Te (1 at 2.56, 1 at 2.57 and 1 at 2.60 Å) [CuSTe₃ tetrahedron, angles 96 to 122°]", "Hg": "1 S at 2.75 Å and 3 Te (2 at 2.78 and 1 at 2.83 Å) [HgSTe₃, with angles of 106, 109 and 113°]", "Si": "1 S at 2.16 Å and 3 Te (2 at 2.54 and 1 at 2.55 Å) [SiSTe₃ tetrahedron, angles 98 to 117°]", "Te1": "1 Si at 2.55 Å, 2 Cu at 2.60 Å and 1 Hg at 2.83 Å", "Te2": "1 Si at 2.54 Å, 2 Cu at 2.56 and 2.57 Å and 1 Hg at 2.78 Å", "S": "1 Si at 2.16 Å, 2 Cu at 2.27 Å and 1 Hg at 2.75 Å"}, "shortest_distances_of_other_pairs_Å": {"Cu–Si": 3.67, "Cu–Cu": 3.78}, "lowest_mixture_of_other_formulas": [{"formula": "Cu3SiTe4", "space_group": "I-42m", "share_of_atoms": 0.5, "formation_energy_eV_per_atom": -0.115, "structure_is_from": "Alexandria"}, {"formula": "HgTe", "space_group": "F-43m", "share_of_atoms": 0.25, "formation_energy_eV_per_atom": -0.161, "structure_is_from": "the Materials Project"}, {"formula": "SiS2", "space_group": "P2_1/c", "share_of_atoms": 0.128, "formation_energy_eV_per_atom": -0.753, "structure_is_from": "the Materials Project"}, {"formula": "Cu5Si2S7", "space_group": "C2", "share_of_atoms": 0.08, "formation_energy_eV_per_atom": -0.553, "structure_is_by_analogy": true}, {"formula": "Cu4Si", "space_group": "P2_13", "share_of_atoms": 0.043, "formation_energy_eV_per_atom": -0.088, "structure_is_from": "our own calculations"}], "energy_above_that_mixture_meV_per_atom": 45}, "notes_on_the_results": {"notes": ["With a gap as narrow as this crystal's, r²SCAN+rVV10 can put the wrong valley lowest, as it does in Ge.", "Through its 3 Te and 1 S, Cu shares corners with 4 Cu (Cu–S/Te–Cu 111 to 128°), 4 Hg and 4 Si. Through its 3 Te and 1 S, Hg shares corners with 8 Cu and 4 Si. Through its 3 Te and 1 S, Si shares corners with 8 Cu and 4 Hg.", "The SiS₂ in the mixture lies 7 meV per atom below a measured form, which is in space group Ibam (COD 1010272).", "The Cu₅Si₂S₇ in the mixture lies 8 meV per atom below a measured form, which is in space group Cc (COD 2107232).", "No moments survive from a start with parallel spins.", "The band gap is indirect, from Γ to the zone-boundary point k = (1, 0, −0.5). The least direct gap lies at Γ. Here k is in the reciprocal axes of the conventional cell.", "Spin–orbit coupling changes the gap by at most a third, and on average narrows the direct gaps by under a third of the least one, so the bands are taken not to be inverted by it."]}, "run_times": {"relaxation_and_ground_state": ["The learned potential PET-MAD, first guess at the structure, which DFT may not use (8 atoms): 17 s on 4 vCPUs (AMD EPYC).", "r²SCAN+rVV10 single point, 5 runs (8 atoms): from 9 s (60 k-points, light settings) to 26 s (200 k-points) on 4 vCPUs (AMD EPYC), summing to 80 s.", "r²SCAN+rVV10 single point (8 atoms, 256 k-points): 12 s on 16 vCPUs (AMD EPYC).", "r²SCAN+rVV10 relaxation (8 atoms, 100 k-points, 6 steps): 10 s on 16 vCPUs (AMD EPYC).", "r²SCAN+rVV10 single point with band energies (8 atoms, 120 k-points, bands at 172 k-points): 16 s on 16 vCPUs (AMD EPYC).", "r²SCAN+rVV10 single point with band energies (8 atoms, 120 k-points, bands at 10 k-points): 17 s on 4 vCPUs (AMD EPYC).", "r²SCAN+rVV10+SOC single point with band energies, 2 runs (8 atoms, 60 k-points): 9 s (bands at 9 k-points) and 19 s (with a search for the band edges over many further k-points) on 16 vCPUs (AMD EPYC).", "Together these used 25 vCPU-minutes."]}}